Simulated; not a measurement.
{"formula": "NaBa3NpO6", "space_group": "R-3c", "property": "orbital make-up of the electronic states", "method": {"name": "r²SCAN+U (U = 1 eV on Np), with Löwdin's projections of the states", "program": "dft", "known_error": "We haven't tested it with a U on an f shell, and without a U another choice of orbitals often changes a share by 10 to 60% of itself, and typically moves a centre by 0.1 eV, or by 0.3 for an early metal's d and 0.7 for a metal's p."}, "notes": ["The DFT code projects the states on free atoms' orbitals, made orthogonal by Löwdin's method, and our own script averages over energy, so counts and shares are approximate.", "A shell's centre is the mean energy of the middle 80% of its filled states, over all its element's atoms, and its marks are the means around their 10% and 90% points. Its count includes its share of the bonds, so a formally empty shell has one too.", "What a shell has below the lowest energy that is counted, as in the 2s bands of N, O and F, is left out, so its count can be short.", "Energies are from the valence-band top, and states are counted down to −12 eV, or −17 for Ba 5p. A shell may have gaps between its marks, so its centre is a mean and needn't be a level. Weight in a distant band can pull a mark far out, and the centre too.", "The U lowers the filled states of the shell that it acts on and raises the empty ones, so these figures depend on its size.", "In reality the 5f states of Np are much changed by spin–orbit coupling and by correlation, which are left out, so their figures are only a rough guide.", "The shares of the highest filled and the lowest empty state are means over any states that are degenerate with them. Those within 0.3 eV can differ, since a flatter band nearby can outweigh that state.", "The rest of the states lies in shells that aren't named, such as most elements' outer s, or in no orbital, as between the atoms. Most metals' empty p shells aren't projected on, so their neighbours' counts and shares take in part of that weight.", "The empty d shell of Ba is projected on for the shares, and not for the counts.", "The d shells of Ba and Np are wide enough to take in part of the neighbours' states, so their weight in the filled states can be too high.", "These states are calculated without spin–orbit coupling, which would split Ba 5p.", "The remaining notes are on the crystal's structure and ground state.", "The ground state's moments on neptunium are the spins alone, without the orbital moments that spin–orbit coupling brings. The real moments on neptunium, and their order, may be quite different, or they may vanish.", "With spin–orbit coupling a gap in r²SCAN+U is usually too narrow, so it needn't be nearer the real one than the gap without.", "r²SCAN+U can choose the wrong magnetic order, or give one to a crystal that really has none."], "caution": "The crystal's structure or ground state is in some doubt; see the notes after the results.", "structure": {"cell": {"a": 10.553, "c": 12.201}, "sites": [["Na", "6a", 0, 0, 0.25], ["Ba", "18e", 0.3472, 0, 0.25], ["Np", "6b", 0, 0, 0], ["O", "36f", 0.0254, 0.1774, 0.3971]], "relaxed_in": "r²SCAN+U (U = 1 eV on Np)", "starting_structure": "a guess, made by putting other elements into another crystal's structure, and relaxing or resizing it with learned potentials"}, "values": {"filled_shells": {"Ba 5p": {"electrons_per_atom": 5.9, "centre_eV": -12.28, "lower_mark_eV": -12.6, "upper_mark_eV": -11.6}, "Np 6d": {"electrons_per_atom": 1.6, "centre_eV": -3.89, "lower_mark_eV": -4.2, "upper_mark_eV": -3.4}, "Np 5f": {"electrons_per_atom": 3.7, "centre_eV": -1.81, "lower_mark_eV": -3.3, "upper_mark_eV": -0.1}, "O 2p": {"electrons_per_atom": 5.0, "centre_eV": -2.91, "lower_mark_eV": -4.0, "upper_mark_eV": -1.9}}, "shares_within_0.3_eV_of_the_valence_band_top_percent": {"Np 5f": 75, "O 2p": 20, "Ba 5d": 3, "the rest": 1}, "shares_within_0.3_eV_of_the_conduction_band_bottom_percent": {"Np 5f": 81, "O 2p": 10, "Ba 5d": 6, "the rest": 3}, "shares_of_the_highest_filled_state_percent": {"Np 5f": 70, "O 2p": 28, "the rest": 1}, "shares_of_the_lowest_empty_state_percent": {"Np 5f": 62, "Ba 5d": 19, "O 2p": 12, "the rest": 8}, "other_spins_edge_below_the_valence_band_top_eV": 1.67, "other_spins_edge_above_the_conduction_band_bottom_eV": 0.62, "top_and_bottom_have_opposite_spins": false}, "ground_state": {"method": "r²SCAN+U", "program": "dft", "energy_above_hull_meV_per_atom": 0, "magnetic_order": "ferromagnetic", "kind_of_order_is_decided_in_this_method": false}, "notes_on_the_results": {"notes": ["The highest energy at which Ba 5p holds most of the states is −11.92 eV, and the next band begins 7.50 eV above that.", "The remaining notes are on the crystal's structure and ground state.", "The magnetic order is undecided, since the lowest states are too close to rank with confidence.", "The gap depends on the order: in r²SCAN+U and on the same k-points, another state, with opposed spins and no net moment, has a gap that is 0.18 eV wider.", "The electrons with a U may settle in several states, and this is the lowest that a search found in this cell."]}, "run_times": {"this_property": ["r²SCAN+U single point with density of states, 2 runs (22 atoms, 4×4×4 k-mesh, 8×8×8 k-mesh for the density of states, spin-polarised): 41 to 44 s each on 16 vCPUs (AMD EPYC).", "Of these, the runs added for the analysis of the shells (methods run: r²SCAN+U) used 12 vCPU-minutes.", "Of these, the runs added for the analysis of the band edges (methods run: r²SCAN+U) used 11 vCPU-minutes.", "A calculation may also rest on runs that weren't added for it."]}}